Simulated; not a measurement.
{"formula": "GdYPI2", "space_group": "P3m1", "property": "relaxed structure and formation energy", "method": {"name": "r²SCAN+rVV10", "program": "dft", "known_error": "On layered crystals in our tests, it missed measured formation enthalpies by 0.08 eV per atom and volumes by 1.9% on average. Its competing phases and elements may have used any of our builds. Put on one zero, their energies agreed within 0.13 meV per atom in nine of ten, but about one magnetic run in fifty ended in another state."}, "notes": ["The values with spin–orbit coupling rest on a further run, with no atom moved and the spins started along c. All the others leave it out.", "The hull is built from a list of measured and predicted phases of these elements, in the same method. Most of those were relaxed by a learned potential and then loosely by DFT, which in a few left the potential's cell as it was.", "In our tests the cohesive energies of 22 transition metals missed by 0.4 eV per atom on average, and a compound carries its elements' errors in proportion.", "The states at the Fermi level are averaged over about 0.1 eV.", "A label such as I1 counts that element's sites, in the structure's order.", "Our list of phases has no other structure of this formula, so none was compared.", "A non-collinear magnetic order, of which none was calculated, may be lower.", "Without a U, r²SCAN+rVV10 can turn an insulating oxide or halide with moments into a metal."], "caution": "Some of these results are doubtful; see the notes after them.", "values": {"formation_energy_eV_per_atom": -1.752, "energy_above_hull_meV_per_atom": 0, "cohesive_energy_eV_per_atom": 4.77, "band_gap_eV": 0.0, "states_at_fermi_level_per_eV_per_atom": 0.26, "unenhanced_sommerfeld_coefficient_mJ_per_K2_per_mol_of_atoms": 0.61, "density_g_per_cm3": 5.71, "volume_Å3_per_atom": 30.88, "magnetic_order": "antiferromagnetic", "kind_of_order_is_decided_in_this_method": true, "net_moment_μB_per_formula_unit": 0.0, "formation_energy_with_spin_orbit_eV_per_atom": -1.742, "band_gap_with_spin_orbit_eV": 0.0, "states_at_fermi_level_with_spin_orbit_per_eV_per_atom": 0.26, "dimensions_of_bonding": 2, "is_polar": true, "nearest_neighbours_Å": {"Y–P": 2.79, "Gd–P": 2.82, "Y–I": 3.12, "Gd–I": 3.14}, "neighbours": {"Gd": "3 P at 2.82 Å and 3 I at 3.14 Å [GdP₃I₃ octahedron, angles 82 to 94°]", "Y": "3 P at 2.79 Å and 3 I at 3.12 Å [YP₃I₃ octahedron, angles 82 to 95°]", "P": "3 Y at 2.79 Å and 3 Gd at 2.82 Å", "I1": "3 Y at 3.12 Å", "I2": "3 Gd at 3.14 Å"}, "shortest_distances_of_other_pairs_Å": {"Gd–Y": 3.82}, "lowest_mixture_of_other_formulas": [{"formula": "Gd2PI2", "space_group": "P-3m1", "share_of_atoms": 0.5, "formation_energy_eV_per_atom": -1.733, "structure_is_by_analogy": true}, {"formula": "Y2PI2", "space_group": "P-3m1", "share_of_atoms": 0.5, "formation_energy_eV_per_atom": -1.771, "structure_is_by_analogy": true}], "energy_above_that_mixture_meV_per_atom": 0}, "structure": {"cell": {"a": 4.106, "c": 10.578}, "sites": [["Gd", "1a", 0, 0, 0], ["Y", "1b", "1/3", "2/3", 0.2832], ["P", "1c", "2/3", "1/3", 0.1438], ["I", "1a", 0, 0, 0.4756], ["I", "1b", "1/3", "2/3", 0.805]], "relaxed_in": "r²SCAN+rVV10", "before_relaxation": {"source": "a calculated one from the Open Quantum Materials Database", "space_group": "P3m1", "cell": {"a": 4.123, "c": 10.859}, "sites": [["Gd", "1a", 0, 0, 0], ["Y", "1b", "1/3", "2/3", 0.2754], ["P", "1c", "2/3", "1/3", 0.1394], ["I", "1a", 0, 0, 0.4642], ["I", "1b", "1/3", "2/3", 0.8093]]}}, "notes_on_the_results": {"notes": ["DFT reaches this structure both by itself and after a learned potential has taken the relaxation's first steps. No distortion of lower symmetry was looked for, except any that an order of spins or orbitals brings, so the crystal may be unstable against one.", "Through its 3 P and 3 I, Gd shares edges with 6 Gd and 3 Y, and corners with 3 Y. Through its 3 P and 3 I, Y shares edges with 3 Gd and 6 Y, and corners with 3 Gd.", "The strongest bonds, judged by their lengths, form layers, and the shortest contact between those is I–I at 4.21 Å.", "The formation energy is relative to ferromagnetic hcp Gd, hcp Y (ferromagnetic in r²SCAN+rVV10, unlike the real metal; the moments lower that metal by about 40 meV per Y atom), black P (measured enthalpies usually start from red P or else from white P, which lies higher) and solid I₂.", "Its electrons could fill whole bands, but these overlap the next by at least 1.04 eV.", "r²SCAN+rVV10 can choose the wrong magnetic order in a metal."]}, "run_times": {"relaxation_and_ground_state": ["The learned potential PET-OMat, first guess at the structure, which DFT may not use (5 atoms): 11 s on 4 vCPUs (AMD EPYC).", "r²SCAN+rVV10 single point, 4 runs (5 atoms, spin-polarised): from 20 s (72 k-points) to 25 s (243 k-points, light settings) on 4 vCPUs (Intel Xeon), summing to 87 s.", "r²SCAN+rVV10 single point, 5 runs (spin-polarised, light settings): from 13 s (10 atoms, 144 k-points) to 63 s (20 atoms, 72 k-points) on 16 vCPUs (Intel Xeon), summing to 3.1 min.", "r²SCAN+rVV10 relaxation, 6 runs (spin-polarised): from 10 s (5 atoms, 243 k-points, 2 steps) to 3.0 min (20 atoms, 144 k-points, 5 steps) on 16 vCPUs (Intel Xeon), summing to 6.5 min.", "r²SCAN+rVV10 single point with band energies (20 atoms, 144 k-points, bands at 114 k-points, spin-polarised): 4.8 min on 16 vCPUs (Intel Xeon).", "r²SCAN+rVV10 single point with density of states (20 atoms, 36 k-points, 288-point k-mesh for the density of states, spin-polarised): 2.1 min on 16 vCPUs (Intel Xeon).", "r²SCAN+rVV10+SOC single point with density of states (20 atoms, 36 k-points, 288-point k-mesh for the density of states): 3.8 min on 16 vCPUs (Intel Xeon).", "Together these used 5.5 vCPU-hours."]}}